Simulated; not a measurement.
{"formula": "CaS2O7", "space_group": "P-1", "property": "Seebeck coefficient against doping and temperature", "of": {"carriers": "holes"}, "method": {"name": "Boltzmann equation at a constant relaxation time, on r²SCAN's bands with spin–orbit coupling", "program": "The DFT code and BoltzTraP2 26.3.1", "known_error": "In our only tests with gaps over 1 eV in r²SCAN, on three oxides and TiCoSb, whose gaps reach 2.2 eV, it fell short of all 14 measured coefficients, typically by a third. Our checks add no k-points between the lines that a note describes, so a value can occasionally be off by several times what they show, above all where many bands cross near an edge, as in a supercell."}, "notes": ["Each mass is that of one parabolic band with as many holes and the same conductivity or Seebeck coefficient.", "The values without an axis are for grains of all orientations side by side. In so low a symmetry the axes are the conductivity's principal ones, which are found anew at each doping and temperature.", "While one sign of carrier conducts, the coefficient depends on how the relaxation time changes with energy, and not on its length. The second set of values has scattering in proportion to the density of states, which in doped crystals missed measurements by more, nearly always falling short, and sometimes had the wrong sign.", "Doping only moves the Fermi level in the static crystal's bands, which is crude at 10²¹ per cm³. Phonon drag and polarons are left out, and whether the crystal can be so doped or so heated isn't calculated.", "The remaining notes are on the crystal's structure and ground state.", "The gap in r²SCAN is typically 20 to 30% too narrow, by our tests."], "caution": "Some of these results are doubtful; see the notes after them.", "structure": {"cell": {"a": 5.326, "b": 7.435, "c": 9.003, "alpha": 92.86, "beta": 96.16, "gamma": 107.71}, "sites": [["Ca", "1a", 0, 0, 0], ["Ca", "1h", 0.5, 0.5, 0.5], ["S", "2i", 0.0013, 0.3589, 0.7358], ["S", "2i", 0.3476, 0.7396, 0.8136], ["O", "2i", 0.0806, 0.7938, 0.1697], ["O", "2i", 0.1459, 0.8323, 0.8194], ["O", "2i", 0.1517, 0.3217, 0.6198], ["O", "2i", 0.2071, 0.5634, 0.3162], ["O", "2i", 0.2116, 0.5225, 0.8563], ["O", "2i", 0.4251, 0.7237, 0.6654], ["O", "2i", 0.4338, 0.194, 0.0669]], "relaxed_in": "r²SCAN", "starting_structure": "a guess, made by putting other elements into another crystal's structure, and relaxing or resizing it with learned potentials"}, "values": {"net_doping_per_cm3": [1e+18, 1e+19, 1e+20, 1e+21], "seebeck_coefficient_microvolt_per_K": {"300 K": [753, 554, 356, 154], "600 K": [817, 619, 420, 223], "900 K": [857, 659, 461, 263]}, "seebeck_coefficient_with_scattering_by_density_of_states_microvolt_per_K": {"300 K": [742, 543, 344, 143], "600 K": [829, 630, 432, 239], "900 K": [889, 691, 493, 298]}, "seebeck_coefficient_by_axis_microvolt_per_K": {"best conducting": {"300 K": [755, 557, 358, 157], "600 K": [825, 627, 428, 232], "900 K": [869, 670, 472, 276]}, "second": {"300 K": [734, 535, 336, 131], "600 K": [785, 587, 388, 188], "900 K": [822, 624, 425, 228]}, "third": {"300 K": [868, 670, 470, 260], "600 K": [872, 674, 474, 270], "900 K": [879, 681, 482, 280]}}, "conductivity_over_relaxation_time_1e18_per_ohm_m_s": {"300 K": [0.001, 0.01, 0.1, 0.87], "600 K": [0.00054, 0.0054, 0.053, 0.49], "900 K": [0.00039, 0.0039, 0.038, 0.36]}, "conductivity_over_relaxation_time_by_axis_1e18_per_ohm_m_s": {"best conducting": {"300 K": [0.0017, 0.017, 0.17, 1.5], "600 K": [0.00093, 0.0093, 0.092, 0.85], "900 K": [0.0007, 0.007, 0.069, 0.66]}, "second": {"300 K": [0.0012, 0.012, 0.12, 0.95], "600 K": [0.00052, 0.0052, 0.051, 0.44], "900 K": [0.00032, 0.0032, 0.031, 0.28]}, "third": {"300 K": [0.00016, 0.0016, 0.016, 0.18], "600 K": [0.00017, 0.0017, 0.017, 0.16], "900 K": [0.00014, 0.0014, 0.014, 0.14]}}, "fermi_level_below_the_valence_band_top_eV": {"300 K": [-0.19, -0.13, -0.07, -0.01], "600 K": [-0.43, -0.31, -0.19, -0.06], "900 K": [-0.68, -0.5, -0.32, -0.13]}, "conductivity_mass_in_electron_masses": {"300 K": [27, 27, 27, 33], "600 K": [52, 52, 53, 58], "900 K": [73, 73, 74, 78]}, "seebeck_mass_in_electron_masses": {"300 K": [7.4, 7.4, 7.3, 6.4], "600 K": [6.1, 6.1, 6.1, 5.9], "900 K": [5.6, 5.6, 5.6, 5.4]}, "highest_power_factor_over_relaxation_time_1e10_W_per_m_K2_s": {"300 K": 2.2, "600 K": 2.4, "900 K": 2.5}, "doping_at_that_power_factor_per_cm3": {"300 K": 6e+20, "600 K": 1e+21, "900 K": 1e+21}, "seebeck_coefficient_at_that_power_factor_microvolt_per_K": {"300 K": 198, "600 K": 223, "900 K": 263}, "gap_of_these_bands_eV": 6.53}, "ground_state": {"method": "r²SCAN", "program": "dft", "energy_above_hull_meV_per_atom": 0, "magnetic_order": "none"}, "notes_on_the_results": {"notes": ["The holes are so heavy that they may hop rather than move in bands, which the calculation assumes.", "The bands have a gap of 6.53 eV, against a gap of 6.53 eV without spin–orbit coupling.", "Within 0.3 eV of their top, the valence bands have maxima at the zone-boundary point k = (0, 0.5, 0) (one valley) and at the zone-boundary point k = (0.5, 0, −0.5) (one valley, 0.08 eV lower). Here k is in the reciprocal axes of the conventional cell. Valleys with a barrier of under 15 meV between them count as one. Where two bands cross, the interpolation can make the crossing look like a valley.", "The sums count the calculated bands' states within 1.2 eV of the band edges, with BoltzTraP2's limit on the Fermi function's argument (fd._FD_XMAX) set to 60. For the second set, our script finds the mean squared velocity at each energy in bins of 0.005 meV, on up to eight randomly shifted k-meshes.", "BoltzTraP2 interpolated the bands from 554 k-points that symmetry leaves distinct, and misses further points near the edges by about 1 meV. The crystal's lattice planes lie up to 8.9 Å apart, so each k-point near a band edge was put on a line of 12 across the zone, at right angles to those planes. As a check, the sums were repeated with lines of half as many, and with a Fourier series that is smoother from one line to the next, each time with other random shifts. That changes the given tables of Seebeck coefficients and conductivities by 2% or less, with a coefficient's size taken as at least 86 μV/K and at most 500.", "The highest power factor is sought among the dopings of 10¹⁷ to 10²¹ per cm³ that give the coefficient the carriers' own sign, and leave the Fermi level within 0.5 eV of the gap. At 600 and 900 K it is still rising at one of those limits."]}, "run_times": {"this_property": ["r²SCAN+SOC single point with band energies, 3 runs (20 atoms, 30 k-points): from 33 s (bands at 61 k-points) to 62 s (bands at 107 k-points) on 16 vCPUs (AMD EPYC), summing to 2.2 min.", "r²SCAN+SOC single point with band energies, 2 runs (20 atoms, 30 k-points, bands at 198 k-points): 2.5 to 2.9 min each on 16 vCPUs (Intel Xeon).", "BoltzTraP2, band interpolation and Boltzmann transport, 3 runs (20 atoms, 15 bands): from 24 s (329 irreducible k-points) to 26 s (554 irreducible k-points) on 4 vCPUs (AMD EPYC), summing to 75 s.", "BoltzTraP2, band interpolation and search for valleys (20 atoms, 15 bands, 164 irreducible k-points): 3 s on 4 vCPUs (AMD EPYC).", "Together these used 2.1 vCPU-hours."]}}